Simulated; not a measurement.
{"formula": "Ti4CuC3", "space_group": "P6_3/mmc", "property": "Bader charges", "method": {"name": "r²SCAN, with Bader's analysis of the density", "program": "our DFT code", "known_error": "In our tests on over 100 crystals, our DFT code's and VASP's mean charges of an element differed by 0.01 e in the median, and by about 0.3 e at most, in perchlorates, where our DFT code's match a calculation with all the electrons."}, "notes": ["Sites are numbered by element in the order of the structure's list, and are given only where an element's atoms differ by 0.05 e or more.", "A Bader charge is not an oxidation state: in a salt it's usually smaller, and in an alloy it also counts how the atoms share the space.", "Our own script averages the atoms' charges, and gives any maximum of the density on a bond between two like atoms of a non-metal or metalloid to those atoms.", "Electrons between the atoms, as in an electride, count as an atom's unless the density has a maximum there."], "caution": "The crystal's structure or ground state is in some doubt; see the notes after the results.", "values": {"mean_charges_e": {"Ti": 1.66, "Cu": -0.96, "C": -1.89}, "charges_of_unlike_sites_e": {"Ti1": 1.55, "Ti2": 1.76}, "mean_basin_volumes_Å3": {"Ti": 8.7, "Cu": 19.5, "C": 12.7}}, "structure": {"cell": {"a": 3.069, "c": 22.631}, "sites": [["Ti", "4e", 0, 0, 0.1605], ["Ti", "4f", "1/3", "2/3", 0.0532], ["Cu", "2c", "1/3", "2/3", 0.25], ["C", "2a", 0, 0, 0], ["C", "4f", "1/3", "2/3", 0.6126]], "relaxed_in": "r²SCAN", "starting_structure": "a calculated one from the Open Quantum Materials Database"}, "ground_state": {"method": "r²SCAN", "program": "our DFT code", "energy_above_hull_meV_per_atom": 83, "magnetic_order": "ferromagnetic", "kind_of_order_is_decided_in_this_method": false}, "notes_on_the_results": {"notes": ["The remaining notes are on the crystal's structure and ground state.", "The magnetic order is undecided, since the lowest states are too close to rank with confidence. DFT often gives a metal weak moments that the real one lacks, so this one's may not be real."]}, "run_times": {"this_property": ["Our DFT code, r²SCAN single point with Bader charges (16 atoms, 768 k-points, spin-polarised): 19 s on 16 vCPUs (AMD EPYC)."]}}